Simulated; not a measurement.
{"formula": "CaGd2Po4", "space_group": "P2/m", "property": "orbital make-up of the electronic states", "method": {"name": "r²SCAN+rVV10, with Löwdin's projections of the states", "program": "our DFT code", "known_error": "In our tests on 61 crystals, our DFT code and VASP agreed within 0.05 eV on a centre and 1 point on a share nine times in ten, but another choice of orbitals often changes a share by 10 to 60% of itself, and typically moves a centre by 0.1 eV, or by 0.3 for an early metal's d and 0.7 for a metal's p."}, "notes": ["Our DFT code projects the states on free atoms' orbitals, made orthogonal by Löwdin's method, and our own script averages over energy, so counts and shares are approximate.", "A shell's centre is the mean energy of the middle 80% of its filled states, over all its element's atoms, and its marks are the means around their 10% and 90% points. Its count includes its share of the bonds, so a formally empty shell has one too.", "r²SCAN puts Gd's filled 4f states about 3 eV too high, and its empty ones too low.", "Energies are from the valence-band top, and states are counted down to −12 eV, or −17 for Gd 5d and Po 6p. A shell may have gaps between its marks, so its centre is a mean and needn't be a level. Weight in a distant band can pull a mark far out, and the centre too.", "The shares of the highest filled and the lowest empty state are means over any states that are degenerate with them. Those within 0.3 eV can differ, since a flatter band nearby can outweigh that state.", "The rest of the states lies in shells that aren't named, such as most elements' outer s, or in no orbital, as between the atoms. Most metals' empty p shells aren't projected on, so their neighbours' counts and shares take in part of that weight.", "The empty d shell of Ca is projected on for the shares, and not for the counts.", "The d shells of Ca and Gd are wide enough to take in part of the neighbours' states, so their weight in the filled states can be too high.", "These states are calculated without spin–orbit coupling, which would split Gd 4f and Po 6p, and could mix or swap the make-up of the band edges.", "The remaining notes are on the crystal's structure and ground state.", "Nearly all the compounds of Po from which the hull is built are copies of like elements' compounds, so a missing competing phase is likelier than usual.", "The ground state's band edges weren't searched for again with spin–orbit coupling, so its gap with that may be too wide. The ground state's two gaps alone don't show whether spin–orbit coupling has inverted the bands.", "Without spin–orbit coupling, the gap in r²SCAN+rVV10 of a compound of Pb, Bi or Po can be far wider than the real one, as it is in PbTe and Bi₂Te₃.", "With spin–orbit coupling a gap in r²SCAN+rVV10 is usually too narrow, unless the bands are inverted, so it needn't be nearer the real one than the gap without.", "r²SCAN+rVV10 can choose the wrong magnetic order, or give one to a crystal that really has none."], "values": {"filled_shells": {"Gd 5d": {"electrons_per_atom": 1.9, "centre_eV": -2.41, "lower_mark_eV": -9.0, "upper_mark_eV": -1.1}, "Gd 4f": {"electrons_per_atom": 7.1, "centre_eV": -5.58, "lower_mark_eV": -5.8, "upper_mark_eV": -5.4}, "Po 6p": {"electrons_per_atom": 4.7, "centre_eV": -2.02, "lower_mark_eV": -3.3, "upper_mark_eV": -0.8}}, "shares_within_0.3_eV_of_the_valence_band_top_percent": {"Po 6p": 87, "Gd 4f": 6, "Gd 5d": 4, "Ca 3d": 2, "the rest": 2}, "shares_within_0.3_eV_of_the_conduction_band_bottom_percent": {"Gd 5d": 63, "Ca 3d": 17, "Gd 4f": 10, "Po 6p": 5, "the rest": 5}, "shares_of_the_highest_filled_state_percent": {"Po 6p": 89, "Gd 4f": 9, "the rest": 1}, "shares_of_the_lowest_empty_state_percent": {"Gd 5d": 70, "Ca 3d": 22, "Po 6p": 3, "the rest": 5}}, "structure": {"cell": {"a": 7.718, "b": 4.505, "c": 7.826, "beta": 108.17}, "sites": [["Ca", "1a", 0, 0, 0], ["Gd", "1f", 0, 0.5, 0.5], ["Gd", "1g", 0.5, 0, 0.5], ["Po", "2m", 0.2516, 0, 0.7472], ["Po", "2n", 0.2612, 0.5, 0.2469]], "relaxed_in": "r²SCAN+rVV10", "starting_structure": "a guess, made by putting other elements into another crystal's structure, with its cell estimated from like compounds, by learned potentials and a fit to DFT's volumes"}, "ground_state": {"method": "r²SCAN+rVV10", "program": "our DFT code", "energy_above_hull_meV_per_atom": 15, "magnetic_order": "antiferromagnetic"}, "run_times": {"this_property": ["Our DFT code, r²SCAN+rVV10 single point with density of states, 2 runs (14 atoms, 4×4×4 k-mesh, 384-point k-mesh for the density of states, spin-polarised): 10 to 13 min each on 16 vCPUs (Intel Xeon).", "Of these, the runs added for the analysis of the shells (methods run: r²SCAN+rVV10) used 3.5 vCPU-hours.", "Of these, the runs added for the analysis of the band edges (methods run: r²SCAN+rVV10) used 2.8 vCPU-hours.", "A calculation may also rest on runs that weren't added for it."]}}